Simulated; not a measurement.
{"material": "amorphous Si₄₄Al₂₃B₁₉Ti₁₄ oxide", "family": "silicate glasses and oxynitrides", "design": {"base": "Si", "second": "Ti", "second_percent": 14, "third": "Al", "third_percent": 23, "fourth": "B", "fourth_percent": 19, "nitrogen": 0}, "nominal_atomic_percent": {"Al": 8.24, "B": 6.81, "O": 64.16, "Si": 15.77, "Ti": 5.02}, "method": "One cell of this glass, which learned potentials quenched from the melt and DFT then relaxed. One cell's values scatter about the glass's. Springs kept the hot anions from pairing. So fast a quench leaves more disorder than a real glass has, and the composition may really crystallise or unmix. VASP then calculated the cells in r²SCAN+rVV10 at one k-point, without spin. A cell counts as relaxed if no force is over 0.15 eV/Å. A learned potential proposes how the ions follow a strain or a field, and directions in which it slides are pinned. That can leave one cell's modulus a fifth too high. The moduli are Voigt's averages, an upper bound. Neighbours are counted within 1.32 times the cation's usual distance to its three nearest anions, and their means are over the cations. The mean bond length averages each kind of bond's median. The formation energy is from the elements' crystals and molecules, whose runs had their own cutoff and k-meshes, with no correction. The electrons' responses are plain r²SCAN's. The spectrum is of independent electrons on a finer mesh, with the empty bands raised by HSE06's shift. Tauc's line is fitted where α is 30,000 to 100,000 per cm, and no gap is given where it ends well below the cells' lowest transitions. The index is at 633 nm, from ε∞ in a finite field, with that spectrum's dispersion.", "check_against_measurements": {"summary": "Against measurements on dense films and bulk glasses of oxides and oxynitrides, this method's mean error, and its root-mean-square error in a change, were: density 1% low and 5% (45 cases); Young's modulus 18% low and 21% (29 cases); index 1% high and 3% (34 cases); dielectric constant κ 3% low and 37% (76 cases); Tauc gap 13% low and 23% (31 cases, and 1 with no value). Over amorphous materials of all sorts, they were 1% high and 2% for 50 bond lengths, and 1% high and 13% for 53 coordination numbers. No formation energy or thermal conductivity was compared.", "properties": {"density": {"bar": "met", "least_change_taken_as_resolved": "12%"}, "Young's modulus": {"bar": "missed, with an error in a change of 21% (23% among films), against a bar of 11% and 64% for predicting no change", "least_change_taken_as_resolved": "26%"}, "refractive index": {"bar": "missed, with an error in a change of 4.1% among films, against a bar of 3.5% and 19% for predicting no change", "least_change_taken_as_resolved": "7%"}, "dielectric constant κ": {"bar": "missed, with an error in a change of 37% (45% among films), against a bar of 15% and 90% for predicting no change", "least_change_taken_as_resolved": "57%"}, "Tauc gap": {"bar": "missed, with an error in a change of 23%, against a bar of 9% and 39% for predicting no change", "least_change_taken_as_resolved": "26%"}, "mean bond length": {"bar": "missed, with an error in a change of 2.7% among films, against a bar of 2% and 22% for predicting no change", "least_change_taken_as_resolved": "4%"}, "mean coordination number": {"bar": "missed, with an error in a change of 13% (15% among films), against a bar of 10% and 69% for predicting no change", "least_change_taken_as_resolved": "17%"}}}, "atoms_in_the_cell": {"Al": 8, "B": 8, "O": 66, "Si": 16, "Ti": 5}, "density_g_per_cm3": 2.576, "youngs_modulus_gpa": 84.456, "mean_coordination": 3.973, "mean_bond_length_angstrom": 1.657, "formation_energy_ev_per_atom": -2.946, "bulk_modulus_gpa": 57.399, "shear_modulus_gpa": 33.654, "failures": [], "structure_from_the_learned_potential": {"cubic_cell_side_angstrom": 10.99, "positions_angstrom": {"Al": [[10.575, 10.323, 2.229], [7.056, 9.963, 8.65], [6.137, 2.838, 4.07], [0.909, 2.966, 0.024], [6.089, 5.503, 6.008], [8.674, 2.571, 8.587], [5.097, 8.087, 8.03], [7.398, 7.018, 10.008]], "B": [[1.633, 3.561, 8.228], [9.818, 1.356, 0.235], [7.412, 4.393, 10.243], [2.942, 1.072, 5.924], [5.631, 5.785, 3.58], [4.352, 10.069, 6.871], [8.905, 3.558, 4.226], [3.67, 7.828, 10.253]], "O": [[4.147, 7.628, 0.502], [3.128, 2.436, 5.944], [1.23, 2.918, 4.305], [9.091, 7.093, 9.725], [10.062, 6.354, 1.743], [1.017, 3.458, 6.984], [3.825, 0.262, 6.55], [10.266, 2.57, 0.726], [0.894, 0.612, 2.843], [5.728, 6.795, 4.501], [2.875, 4.16, 8.244], [1.147, 7.535, 5.843], [2.738, 8.804, 9.936], [3.775, 8.792, 6.749], [0.937, 10.758, 9.213], [0.646, 6.323, 9.613], [1.689, 10.393, 0.774], [3.304, 7.323, 4.545], [7.753, 5.618, 6.335], [9.502, 10.381, 3.529], [0.162, 8.724, 2.401], [5.911, 4.6, 4.281], [9.301, 4.106, 3.068], [6.056, 10.979, 2.944], [7.506, 8.901, 3.997], [5.506, 4.223, 7.123], [6.836, 7.375, 0.602], [4.807, 3.495, 10.237], [8.2, 10.774, 5.719], [9.234, 4.147, 8.112], [5.392, 8.578, 2.412], [9.471, 1.403, 9.862], [5.13, 1.854, 8.245], [6.688, 5.39, 9.681], [0.994, 6.408, 3.512], [9.664, 8.532, 5.546], [5.116, 0.936, 0.474], [1.532, 6.984, 1.046], [6.87, 0.392, 9.599], [5.509, 9.908, 7.649], [5.226, 6.948, 6.693], [1.831, 0.537, 5.303], [3.515, 0.486, 2.476], [6.652, 8.24, 8.949], [7.924, 2.567, 4.248], [7.498, 2.292, 7.206], [5.661, 2.067, 5.521], [7.372, 3.054, 9.832], [1.021, 3.06, 9.316], [8.818, 9.975, 8.455], [2.918, 5.27, 10.602], [5.364, 5.931, 2.27], [9.429, 3.801, 5.476], [0.088, 8.727, 10.447], [4.196, 7.103, 9.19], [9.917, 0.179, 0.843], [8.319, 4.669, 0.269], [10.775, 8.206, 7.942], [0.608, 4.601, 0.629], [5.144, 9.305, 4.863], [5.389, 2.433, 2.604], [2.057, 2.027, 0.864], [9.771, 1.407, 7.46], [10.246, 6.052, 6.564], [10.294, 1.316, 4.898], [2.35, 5.066, 5.324]], "Si": [[1.468, 5.833, 10.92], [9.125, 4.907, 6.705], [0.796, 1.355, 4.355], [1.917, 6.562, 4.817], [5.049, 0.964, 2.08], [2.148, 0.676, 1.669], [6.07, 9.472, 3.532], [0.415, 7.187, 2.208], [8.782, 9.598, 4.688], [5.473, 7.348, 1.401], [5.837, 2.62, 7.013], [1.944, 3.543, 5.652], [1.412, 9.664, 10.327], [10.569, 7.55, 9.426], [10.648, 7.6, 6.446], [4.577, 7.855, 5.386]], "Ti": [[4.19, 4.807, 9.332], [8.74, 1.482, 5.823], [9.734, 4.623, 1.375], [5.8, 1.788, 9.957], [10.164, 0.076, 8.652]]}}, "structure_relaxed_by_dft": {"cubic_cell_side_angstrom": 10.968, "positions_angstrom": {"Al": [[10.53, 10.317, 2.224], [7.043, 9.953, 8.636], [6.156, 2.807, 4.037], [0.908, 2.978, 0.049], [6.088, 5.482, 5.975], [8.641, 2.563, 8.576], [5.097, 8.066, 8.01], [7.391, 7.012, 9.999]], "B": [[1.634, 3.563, 8.226], [9.787, 1.37, 0.237], [7.379, 4.383, 10.228], [2.951, 1.071, 5.891], [5.624, 5.741, 3.549], [4.372, 10.05, 6.831], [8.917, 3.543, 4.228], [3.66, 7.811, 10.218]], "O": [[4.133, 7.606, 0.489], [3.133, 2.439, 5.909], [1.209, 2.907, 4.294], [9.08, 7.08, 9.716], [10.027, 6.377, 1.721], [1.024, 3.443, 6.977], [3.843, 0.256, 6.495], [10.24, 2.579, 0.741], [0.874, 0.606, 2.839], [5.698, 6.744, 4.487], [2.873, 4.179, 8.24], [1.161, 7.54, 5.843], [2.74, 8.796, 9.899], [3.787, 8.767, 6.743], [0.954, 10.769, 9.199], [0.667, 6.332, 9.602], [1.71, 10.381, 0.773], [3.297, 7.314, 4.525], [7.75, 5.585, 6.312], [9.422, 10.369, 3.495], [0.178, 8.738, 2.425], [5.934, 4.562, 4.242], [9.308, 4.101, 3.072], [6.057, 10.937, 2.904], [7.482, 8.838, 3.975], [5.488, 4.199, 7.064], [6.826, 7.373, 0.612], [4.81, 3.504, 10.228], [8.143, 10.72, 5.711], [9.227, 4.136, 8.114], [5.343, 8.536, 2.422], [9.438, 1.427, 9.84], [5.092, 1.848, 8.215], [6.673, 5.394, 9.653], [0.966, 6.404, 3.515], [9.653, 8.518, 5.524], [5.042, 0.901, 0.449], [1.532, 6.993, 1.061], [6.855, 0.404, 9.587], [5.53, 9.894, 7.613], [5.246, 6.929, 6.678], [1.829, 0.531, 5.288], [3.506, 0.496, 2.511], [6.634, 8.234, 8.951], [7.932, 2.549, 4.244], [7.471, 2.276, 7.198], [5.668, 2.028, 5.483], [7.331, 3.046, 9.804], [1.034, 3.061, 9.321], [8.802, 9.959, 8.463], [2.921, 5.271, 10.616], [5.347, 5.9, 2.241], [9.437, 3.778, 5.482], [0.093, 8.732, 10.435], [4.181, 7.078, 9.158], [9.896, 0.179, 0.823], [8.265, 4.647, 0.299], [10.752, 8.206, 7.932], [0.596, 4.611, 0.645], [5.147, 9.281, 4.858], [5.413, 2.416, 2.562], [2.05, 2.041, 0.896], [9.733, 1.391, 7.446], [10.239, 6.047, 6.56], [10.258, 1.276, 4.898], [2.336, 5.066, 5.318]], "Si": [[1.466, 5.837, 10.921], [9.127, 4.89, 6.7], [0.779, 1.342, 4.351], [1.908, 6.56, 4.807], [5.032, 0.949, 2.06], [2.144, 0.68, 1.686], [6.055, 9.439, 3.514], [0.4, 7.197, 2.214], [8.747, 9.563, 4.668], [5.451, 7.324, 1.392], [5.816, 2.6, 6.977], [1.936, 3.539, 5.633], [1.424, 9.663, 10.304], [10.555, 7.551, 9.417], [10.635, 7.596, 6.437], [4.57, 7.828, 5.375]], "Ti": [[4.174, 4.82, 9.335], [8.698, 1.448, 5.82], [9.698, 4.631, 1.38], [5.757, 1.783, 9.93], [10.146, 0.085, 8.652]]}}, "run_times": ["melt and quench on the learned potential PET-MAD-S 1.6 (with VASP's single points, to correct its pressure), 6 runs (98 to 103 atoms): 3,855 to 8,782 s each on 4 vCPUs (AMD EPYC, Intel Xeon).", "r²SCAN+rVV10 relaxation in VASP, 6 runs (98 to 103 atoms): 429 to 1,580 s each on 16 vCPUs (AMD EPYC, Intel Xeon).", "r²SCAN response to a field in VASP, 4 runs (98 to 103 atoms): 980 to 2,614 s each on 16 vCPUs (AMD EPYC, Intel Xeon).", "r²SCAN response to a field in VASP (again, by damped steps, as the Born charges had missed their sum rule), 2 runs (103 atoms): 2,410 to 2,687 s each on 16 vCPUs (AMD EPYC).", "r²SCAN+rVV10 force constants in VASP, 4 runs (98 to 103 atoms): 502 to 852 s each on 16 vCPUs (AMD EPYC, Intel Xeon).", "r²SCAN+rVV10 elastic constants in VASP, 6 runs (98 to 103 atoms): 910 to 1,403 s each on 16 vCPUs (AMD EPYC, Intel Xeon).", "HSE06 levels in VASP, 4 runs (98 to 103 atoms): 113 to 242 s each on 16 vCPUs (AMD EPYC).", "r²SCAN optical spectrum in VASP, 4 runs (98 to 103 atoms): 611 to 770 s each on 16 vCPUs (AMD EPYC)."]}